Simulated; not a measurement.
{"formula": "Sr2PtHfO6", "space_group": "P2_1/c", "property": "surface energy and band edges", "of": {"face": "(0 1 0)", "termination": "2 O, with Sr2PtHfO2 at 1.27 Å beneath it as cut"}, "method": {"name": "r²SCAN on a slab, with HSE06 for the band edges that are marked so", "program": "dft", "known_error": "In our tests on ten faces, ionisation energies were on average 0.4 eV off in HSE06 and 0.8 in r²SCAN, and up to 1.1 and 1.7 too low (MgO), and seven faces' affinities 0.3 and 0.4 eV off on average, and up to 0.9 and 1.2; the surface energy is untested."}, "notes": ["The band edges are the crystal's own, and leave out the face's states in the gap.", "The cut breaks 17.5 Sr–O (2.70 to 3.01 Å), 4.4 Hf–O (2.06 Å) and 4.4 Pt–O (2.01 Å) bonds per nm², besides 8.8 Sr–O (3.22 to 3.23 Å) contacts, for the two new faces together.", "The slab is bare and stoichiometric. A learned potential (PET-OMat) chose its cut and starting positions, from which r²SCAN relaxed it, with its middle held. A reconstruction may have been missed.", "The values leave out spin–orbit coupling.", "The remaining notes are on the crystal's structure and ground state.", "In our tests on compounds of Rh, Ir, Pd, Pt or Au with oxygen or a halogen, the gap in r²SCAN was typically 30 to 50% narrower than HSE06's, which may itself be too wide."], "structure": {"cell": {"a": 5.694, "b": 5.668, "c": 9.832, "beta": 125.3}, "sites": [["Sr", "4e", 0.2453, 0.0197, 0.749], ["Pt", "2a", 0, 0, 0], ["Hf", "2d", 0.5, 0, 0.5], ["O", "4e", 0.1914, 0.2265, 0.4705], ["O", "4e", 0.2428, 0.7209, 0.4697], ["O", "4e", 0.3043, 0.007, 0.2471]], "relaxed_in": "r²SCAN", "starting_structure": "a guess, made by putting other elements into another crystal's structure, and relaxing or resizing it with learned potentials", "slab": {"atoms": 60, "thickness_A": 17.0, "surface_cell": {"a": 5.69, "b": 8.02, "gamma": 89.9}}}, "values": {"surface_energy_J_per_m2": 1.69, "ionisation_energy_eV": 5.62, "electron_affinity_eV": 3.4, "ionisation_energy_hse06_eV": 6.42, "electron_affinity_hse06_eV": 2.89, "gap_at_face_eV": 0.75, "filled_surface_states_above_valence_top_eV": 0.34, "empty_surface_states_below_conduction_bottom_eV": 1.13, "tensile_surface_stress_averaged_over_directions_N_per_m": 0.5, "outer_atoms_move_out_from_slab_middle_A": {"O": {"least": -0.3, "greatest": -0.19}}}, "ground_state": {"method": "r²SCAN", "program": "dft", "energy_above_hull_meV_per_atom": 0, "magnetic_order": "none"}, "run_times": {"this_property": ["The learned potential PET-OMat, first guess at the structure, which DFT may not use (20 atoms): 11 s on 4 vCPUs (AMD EPYC).", "The learned potential PET-OMat, screening and relaxations of candidate slabs, 3 runs (at most 128 atoms): from 83 s (1 face) to 12 min (14 faces) on 16 vCPUs, summing to 15 min.", "r²SCAN single point, 13 runs: from 9 s (40 atoms, 9 k-points, cell with vacuum) to 2.3 min (60 atoms, 100 k-points, cell with vacuum) on 16 vCPUs, summing to 11 min.", "r²SCAN single point, 3 runs: from 27 s (20 atoms, 48 k-points) to 78 s (40 atoms, 6 k-points, cell with vacuum) on 4 vCPUs (Intel Xeon), summing to 3.0 min.", "r²SCAN relaxation in a fixed cell, 6 runs (cell with vacuum): from 17 s (40 atoms, 9 k-points, 6 steps) to 2.2 min (60 atoms, 16 k-points, 8 steps) on 16 vCPUs, summing to 6.1 min.", "r²SCAN single point with band energies, 3 runs (60 atoms, cell with vacuum): from 82 s (25 k-points, bands at 38 k-points) to 6.8 min (20 k-points, bands at 29 k-points) on 16 vCPUs, summing to 10 min.", "r²SCAN single point with band energies, 2 runs (20 atoms, bands at 1 k-point): 22 s (36 k-points) and 24 s (32 k-points) on 4 vCPUs (Intel Xeon).", "HSE06 single point with band energies (20 atoms, 32 k-points, bands at 2 k-points): 29 s on 16 vCPUs (AMD EPYC).", "HSE06 single point, 3 runs (40 atoms, cell with vacuum): from 74 s to 1.9 min (both of those: 6 k-points) on 16 vCPUs (Intel Xeon), summing to 4.7 min.", "Together these used 13 vCPU-hours.", "These runs were for 3 cuts of its faces together."]}}